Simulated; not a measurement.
{"formula": "SbOF", "space_group": "Pnma", "property": "point defect", "of": {"defect": "O on F's site"}, "method": {"name": "r²SCAN+rVV10 supercell at one k-point, searched from several starting structures in PBEsol, relaxed in VASP, given its energies by single points in our DFT code, corrected for its size, and set against HSE06's band edges", "program": "VASP 6.6.1 for the supercells' structures, with our DFT code for their energies, our DFT code for the band edges and the permittivity, and pydefect 0.10.1 for the correction", "known_error": "This sort of defect wasn't checked systematically, but donors' levels deeper than 0.1 eV were 0.4 eV from measured ones on average, and anion vacancies' 0.6 eV, and localised holes were up to 0.8 eV too deep; formation energies were 0.5 eV off for Schottky and Frenkel pairs, nearly all in halides, and a like calculation of neutral oxygen vacancies was 0.8 eV off. All those tests but the oxygen vacancies' had VASP's energies for the supercells, and not our DFT code's. The cells weren't relaxed again in our DFT code, which would usually change the energies only slightly."}, "notes": ["Charges from +1 to −1 were calculated, in a supercell of 48 atoms whose images lie 9.8 Å apart. There, at one mean-value k-point, away from Γ, VASP relaxed eight defect structures with PBEsol, and then, with r²SCAN+rVV10, the best at each charge that the defect held. A relaxation stops, often at its first step in the second functional, once it is predicted to gain under 4 meV more in the first or 8 meV in the second, and that gain is counted. One that runs out of steps may have up to 50 meV left. The size correction (after Kumagai and Oba) uses a static permittivity of 7 to 44 by axis.", "The remaining notes are on the crystal's structure and ground state.", "The gap in r²SCAN+rVV10 is typically 20 to 30% too narrow, by our tests."], "caution": "Some of these results are doubtful; see the notes after them.", "structure": {"cell": {"a": 8.861, "b": 4.074, "c": 5.36}, "sites": [["Sb", "4c", 0.0718, 0.25, 0.2188], ["O", "4c", 0.4426, 0.25, 0.5891], ["F", "4c", 0.2666, 0.25, 0.0428]], "relaxed_in": "r²SCAN+rVV10", "starting_structure": "a measured one from the Crystallography Open Database"}, "values": {"host_band_gap_eV": 4.18, "stable_charges": [1, 0, -1], "transition_levels": [{"charges": "+1/0", "above_valence_band_eV": null, "below_conduction_band_eV": null}, {"charges": "0/-1", "above_valence_band_eV": null, "below_conduction_band_eV": null}], "formation_energy_with_fermi_level_at_valence_band_top_eV": {"+1": null, "0": 1.61, "-1": 2.57}, "formation_energy_with_fermi_level_in_mid_gap_eV": 0.48, "growth_for_these_energies": {"favours_the_defect": "most", "chemical_potentials_from_elements_at_0_K_eV": {"O": -2.05, "F": -3.17}, "in_equilibrium_with": ["solid SbO₂ from the Materials Project"]}, "opposite_growth": {"chemical_potentials_from_elements_at_0_K_eV": {"O": -2.46, "F": -3.37}, "in_equilibrium_with": ["elemental Sb", "solid Sb₃O₂F₅ from the Materials Project"], "adds_to_formation_energy_eV": 0.21}, "unpaired_electrons": {"+1": null, "0": 1, "-1": 0}}, "ground_state": {"method": "r²SCAN+rVV10", "program": "our DFT code", "energy_above_hull_meV_per_atom": 0, "magnetic_order": "none"}, "notes_on_the_results": {"notes": ["Aligned by the mean electrostatic potential, HSE06's valence-band top lies 0.38 eV below r²SCAN+rVV10's, and its conduction-band bottom 0.31 eV above r²SCAN+rVV10's, whose gap is 3.50 eV with the supercell's settings. These values leave out spin–orbit coupling, which narrows the ground state's gap by 0.03 eV. Unless it is said below, a deep level stays put while those edges move, so its depth changes by that edge's shift.", "The formation energies and levels are from single points in our DFT code with r²SCAN+rVV10, at the same k-point, on the structures that VASP relaxed: the perfect cell's and the defect's at charges of +1, 0 and −1, and also as the trapped hole distorts it. The elements' energies are our DFT code's too, as the chemical potentials are. The structures, the spins, the orbitals that decide which states count and the relaxation that follows a capture are VASP's. So are r²SCAN's own gap and band edges above, and the energy by which the perfect crystal traps a carrier, which therefore compares only roughly with the energies here.", "The level (+1/0) isn't settled, since if the localised hole comes out too deep, it comes out too near the valence band. At the level (0/−1) the hole is localised on and around one Sb (one with 4 O neighbours). Its energy is taken from the orbital that it empties, in the distorted cell with that orbital filled, since r²SCAN would spread it out, and moves with the valence-band top from r²SCAN to HSE06. In our tests holes that spread this far over their neighbours came out 0.2 to 0.3 eV too deep in a cell of the usual size.", "At a charge of −1, it has 1 Sb at 1.92 Å, where F had 1 Sb at 1.97 Å, and lies 0.4 Å off the site. At a charge of +1, it has 2 Sb at 1.95 to 2.03 Å, where F had 1 Sb at 1.97 Å, and lies 1.4 Å off the site, and one F atom has moved 1.1 Å towards the defect's site. At a charge of 0 the defect has the localised hole. 35% of its orbital is on one Sb, with 49% in all on four O nearby. The Sb's 4 bonds to O, of 1.92 to 2.23 Å, shorten by between 0.05 and 0.12 Å. The Sb moves 0.22 Å relative to those neighbours.", "The following capture's numbers are only for information, and aren't settled, since the carrier is loosely trapped, and in GaN such a one's emission came out 0.8 eV too low. At a charge of 0 the defect can capture an electron from the conduction-band bottom, which frees 3.23 eV. The atoms then move, by 3.9 amu^½ Å in mass-weighted distance, and give 1.00 eV to phonons, so the emission peaks at 2.23 eV. Of that relaxation, 0.36 eV is the correction for the cell's size, mostly for the ions' polarisation beyond it. The motion and its forces are only those within the cell. By the forces that set off that motion, the phonons' mean energy is 55 meV, and so the Huang–Rhys factor is 18. That makes the band 0.55 eV wide at half its height in the cold, and 0.62 eV at 300 K. The two states' parabolas cross 1.2 eV up, which is the classical barrier to capture without light. Any error in HSE06's gap passes into these energies.", "By this method a hole also traps itself in the perfect crystal, by perhaps 0.21 eV, so no more than the rest of its depth binds it to the defect.", "F₂ and O₂ are taken as no richer than at 1000 K and 1 bar, and all else is at 0 K. With the Fermi level less than 1.62 eV below the conduction-band bottom its energy is below zero, so it would form until it had pushed the Fermi level back.", "The charge 0 came out stable by no more than this method's error, so it may not be stable at all. Only the nearest neighbours are listed, so longer bonds may be left out. HSE06 often makes so wide a gap too narrow, by a few tenths of an eV or, in the widest, by over 2 eV, so levels may lie further from one edge or both than is given, and one just inside the true gap may be missed. The edges' error also passes into the formation energies of charged states, and of those with a shallow or localised carrier.", "With two or more holes, this defect may have a lower structure than the search found, since the atoms around it can then bond or move in more ways than were tried. So the values that this is likeliest to change aren't given, and the others are for the structures that were found."]}, "run_times": {"this_property": ["Our DFT code, r²SCAN single point, 2 runs (12 atoms): 7 s (48 k-points) and 9 s (180 k-points) on 4 vCPUs (AMD EPYC).", "Our DFT code, r²SCAN single point with band energies, 4 runs (12 atoms): from 9 s (48 k-points, bands at 6 k-points) to 19 s (48 k-points, bands at 84 k-points) on 4 vCPUs (AMD EPYC), summing to 52 s.", "Our DFT code, HSE06 single point with band energies (12 atoms, 32 k-points, bands at 3 k-points): 36 s on 16 vCPUs (AMD EPYC).", "Our DFT code, r²SCAN DFPT Γ-point phonons, permittivity and Born charges with their ground state (12 atoms, 48 k-points, further k-points of its own for the field's response): 24 s on 16 vCPUs (AMD EPYC).", "pydefect, finite-size charge corrections, 12 runs: 2 to 3 s each on 4 vCPUs, summing to 30 s.", "Our DFT code, r²SCAN+rVV10 single point, 5 runs (48 atoms, 1 k-point): from 11 s to 72 s (spin-polarised) on 4 vCPUs (Intel Xeon), summing to 2.8 min.", "Our DFT code, r²SCAN+rVV10 single point with band energies, 2 runs (12 atoms, 108 k-points): 8 s (bands at 4 k-points) and 27 s (bands at 14 k-points) on 4 vCPUs (Intel Xeon).", "Its runs, timed or not, include those on the perfect crystal, and any on an element, but not those behind its hull of competing phases."]}}